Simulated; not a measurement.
{"formula": "Zr4FeSi", "space_group": "P4/mcc", "property": "magnetocrystalline anisotropy and orbital moments", "method": {"name": "r²SCAN with spin–orbit coupling, in the projected form, by second variation, summed by tetrahedra", "program": "dft", "known_error": "On 20 ferromagnetic metals in our tests, given their measured structures and orders, it had the measured easy direction for 16 and the anisotropy constant within a factor of two for 10, but another order can reverse its sign. r²SCAN has no unique form for spins that can tilt. On 60 random magnets with small cells, in the DFT code but with smearing, older PAW data and coarser k-meshes, the spin–orbit part in its multicollinear form, which we trust less, differed from the projected form's by a median of 21%, and had the other sign for 6. In the projected form, second variation came within 10% of self-consistent runs for 56 of the 58 of those that had both."}, "notes": ["The anisotropy is for 0 K, and includes the dipolar energy. We haven't tested the orbital moments against measurements.", "The remaining notes are on the crystal's structure and ground state.", "r²SCAN puts the magnetic metals Cr, Fe and Co too low in energy beside many of their compounds, so one that has been made can seem unstable, most of all where that element is among its competing phases.", "r²SCAN can give a metal moments that are too large, or that the real one lacks, and can choose the wrong order."], "structure": {"cell": {"a": 6.635, "c": 5.268}, "sites": [["Zr", "8m", 0.1588, 0.3376, 0], ["Fe", "2a", 0, 0, 0.25], ["Si", "2c", 0.5, 0.5, 0.25]], "relaxed_in": "r²SCAN", "starting_structure": "a calculated one from the Alexandria database"}, "values": {"anisotropy_constant_MJ_per_m3": -0.81, "anisotropy_energy_meV_per_magnetic_atom": -0.58, "easy_plane_at_right_angles_to": "c", "direction_is_clear_of_the_k_point_error": true, "spin_magnetisation_T": 0.08, "orbital_moments_μB": {"spins along c": {"Zr": -0.006, "Fe": 0.043}, "spins along a": {"Zr": -0.008, "Fe": 0.041}}}, "ground_state": {"method": "r²SCAN", "program": "dft", "energy_above_hull_meV_per_atom": 78, "magnetic_order": "ferromagnetic"}, "notes_on_the_results": {"notes": ["Spin–orbit coupling is added to the collinear state by second variation. In r²SCAN the spin moments within atomic spheres are Zr −0.19, Fe 2.34 μB.", "The spins lie in the plane at right angles to c. Along c they cost 0.58 meV per magnetic atom more, so K = −0.81 MJ/m³, to within about 0.01 from the k-points and how they are summed.", "In meV per magnetic atom, the energy along a less that along c is made of −0.61 from spin–orbit coupling in second variation with smearing, −0.02 from removing the smearing and +0.05 from the dipolar fields between the atoms (without a sample's shape). Half the change in each element's spin–orbit energy is Zr −0.36, Fe −0.25, Si +0.00. That splits what two elements cause together equally between them, and would add up to the first part if second order were exact.", "Orbital moments are means over a site's atoms, projected on orthogonalised (Löwdin) atomic orbitals, in second variation, and positive where parallel to the atom's spin.", "The anisotropy field 2|K|/M would be 24.1 T, but no field, magnetic hardness or energy product is given as a value where μ₀M is under 0.2 T.", "The dipolar part is summed over the spin density of the run without spin–orbit coupling. It leaves out each atom's field on itself, taking an atom to be all the points that lie nearest to it.", "In its projected form, r²SCAN sees the spin density only along the direction that is being tested, so a tilt of the spins away from that direction has no exchange field.", "The finest k-mesh has 1,792 points. The directions' energies are summed on it by tetrahedra, which have no smearing but converge more slowly with the k-mesh. The density, the spin and orbital moments and the elements' shares have a Gaussian smearing of 0.1 eV. The PAW data and the cutoff, of 561 eV, are the defaults of the DFT code."]}, "run_times": {"this_property": ["r²SCAN single point (12 atoms, 224 k-points, spin-polarised): 50 s on 4 vCPUs (Intel Xeon).", "NumPy and SciPy, dipolar sum over the spin density: 12 s on 4 vCPUs (Intel Xeon).", "r²SCAN single point with force-theorem magnetic anisotropy, continued from the converged state (12 atoms, 224 k-points, 1,792-point k-mesh for the non-self-consistent bands, spin-polarised): 6.0 min on 4 vCPUs (Intel Xeon).", "Together these used 28 vCPU-minutes."]}}